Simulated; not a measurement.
{"formula": "C4H12Cu3N20", "space_group": "P-1", "property": "effective masses", "method": {"name": "r²SCAN+rVV10 without spin–orbit coupling or phonons, as the bare bands' conductivity masses, averaged over each edge's carriers at 300 K", "program": "The DFT code and BoltzTraP2 26.3.1"}, "notes": ["A carrier's mass is the harmonic mean over directions.", "The distance to the next band is the least at one k-point, among the states within 0.1 eV of the edge.", "A density-of-states mass is that of one band with both spins which would hold as many carriers.", "The moments are held in their order, which a real crystal may have lost at 300 K. Another order, even of nearly the same energy, can halve or double a heavy mass.", "Values are capped at 50 mₑ. A heavier mass is only rough, and the interpolation's noise can make it far too light.", "Coordinates of k are in the reciprocal axes of the conventional cell.", "The remaining notes are on the crystal's structure and ground state.", "r²SCAN makes azides too stable beside N₂. So an azide can seem stable though the real one would release energy by giving off N₂.", "Without a U, the gap in r²SCAN+rVV10 of a compound with moments on an open d shell can be several times too narrow.", "r²SCAN+rVV10 can choose the wrong magnetic order, or give one to a crystal that really has none."], "caution": "Some of these results are doubtful; see the notes after them.", "structure": {"cell": {"a": 8.387, "b": 10.342, "c": 11.311, "alpha": 104.28, "beta": 106.37, "gamma": 112.49}, "sites": [["Cu", "2i", 0.0173, 0.3171, 0.2983], ["Cu", "2i", 0.133, 0.4204, 0.0735], ["Cu", "2i", 0.2502, 0.5848, 0.8977], ["C", "2i", 0.0486, 0.0553, 0.3267], ["C", "2i", 0.0816, 0.9202, 0.6119], ["C", "2i", 0.2992, 0.8188, 0.6183], ["C", "2i", 0.3226, 0.975, 0.825], ["N", "2i", 0.0256, 0.4125, 0.8889], ["N", "2i", 0.086, 0.7002, 0.2136], ["N", "2i", 0.114, 0.7403, 0.9447], ["N", "2i", 0.1048, 0.5496, 0.7049], ["N", "2i", 0.1533, 0.503, 0.621], ["N", "2i", 0.1497, 0.1927, 0.3037], ["N", "2i", 0.1961, 0.8034, 0.3115], ["N", "2i", 0.1795, 0.8629, 0.0341], ["N", "2i", 0.1898, 0.8598, 0.6874], ["N", "2i", 0.2, 0.4562, 0.5414], ["N", "2i", 0.2315, 0.4665, 0.27], ["N", "2i", 0.2127, 0.2375, 0.0153], ["N", "2i", 0.2421, 0.9809, 0.1175], ["N", "2i", 0.3256, 0.3475, 0.7904], ["N", "2i", 0.3685, 0.5811, 0.3585], ["N", "2i", 0.362, 0.5993, 0.0875], ["N", "2i", 0.3683, 0.259, 0.0577], ["N", "2i", 0.4789, 0.73, 0.8982], ["N", "2i", 0.4994, 0.6894, 0.4433], ["N", "2i", 0.478, 0.3749, 0.8515], ["H", "2i", -0.0006, 0.8361, 0.5079], ["H", "2i", 0.0308, 0.0435, 0.7691], ["H", "2i", 0.1501, 0.0346, 0.3929], ["H", "2i", 0.1815, 0.0273, 0.613], ["H", "2i", 0.1742, 0.1629, 0.2205], ["H", "2i", 0.2029, 0.7288, 0.5186], ["H", "2i", 0.2446, 1.005, 0.8788], ["H", "2i", 0.2796, 0.263, 0.3832], ["H", "2i", 0.3849, 0.7818, 0.678], ["H", "2i", 0.3941, 0.9181, 0.6071], ["H", "2i", 0.4008, 0.9276, 0.8769], ["H", "2i", 0.4235, 0.0778, 0.8211]], "relaxed_in": "r²SCAN+rVV10", "starting_structure": "a measured one from the Crystallography Open Database"}, "values": {"electron_mass_mₑ": 9.8, "electron_masses_by_direction_mₑ": {"at 6° from [101]": 5.4, "at 13° from [110]": 9.5, "at 6° from [1−1−1]": "over 50"}, "electron_mass_within_layers_mₑ": 8.8, "electron_density_of_states_mass_mₑ": 5.6, "effective_density_of_conduction_states_at_300_K_per_cm3": 3.3e+20, "conduction_bottom_at": "zone-boundary point k = (0.5, −0.5, 0)", "distance_to_the_next_conduction_band_of_its_spin_eV": 0.0, "distance_to_the_conduction_bottom_of_the_other_spin_eV": 2.48, "hole_mass_mₑ": 7.4, "hole_masses_by_direction_mₑ": {"at 5° from a": 3.7, "at 13° from [01−1]": 11, "at 7° from [111]": 24}, "hole_mass_within_layers_mₑ": 5.9, "hole_density_of_states_mass_mₑ": 6.5, "effective_density_of_valence_states_at_300_K_per_cm3": 4.1e+20, "valence_top_at": "zone-boundary point k = (0.5, 0, −0.5)", "distance_to_the_next_valence_band_of_its_spin_eV": 0.0, "distance_to_the_valence_top_of_the_other_spin_eV": 0.01}, "ground_state": {"method": "r²SCAN+rVV10", "program": "dft", "energy_above_hull_meV_per_atom": 399, "magnetic_order": "ferromagnetic", "kind_of_order_is_decided_in_this_method": false}, "notes_on_the_results": {"notes": ["Electrons, whose edge lies at the zone-boundary point k = (0.5, −0.5, 0): 5.36 mₑ at 6° from [101], 9.54 at 13° from [110] and 72 at 6° from [1−1−1], with a harmonic mean of 9.82. Within the layers the mass runs from 5.36 mₑ at 5° from [101] to 24.7 at 21° from a, with a harmonic mean of 8.81. Their density-of-states mass, that of one band with both spins which would hold as many carriers as all their valleys do, is 5.56 mₑ. At the edge's own wavevector, the next band of its spin lies 0.10 eV higher. Among the states within 0.1 eV of the edge, that vertical distance falls to zero. The other spin's edge lies about 2.48 eV higher.", "HSE06 puts the conduction bottom at zone-boundary point k = (0.5, 0, −0.5), so the electrons' masses may differ from these.", "HSE06 puts the valence top near k = (−0.46, 0.41, 0.18), so the holes' masses may differ from these.", "The gap of these bands, 0.79 eV, is well under HSE06's, 2.41, but HSE06 can overstate the gaps of such compounds, so either may be the nearer.", "The remaining notes are on the crystal's structure and ground state.", "Its volume ends 7% smaller than in the measured structure from which it began. The calculation leaves out thermal and zero-point expansion.", "The magnetic order is undecided, since the lowest states are too close to rank with confidence.", "The gap depends on the order: in r²SCAN+rVV10 and on the same k-points, another state, with opposed spins and no net moment, has a gap that is 0.13 eV wider."], "on_the_method": {"known_error": "We have no test on magnets or on bands as narrow as its electrons' and holes', whose masses depend strongly on the functional, and whose real carriers often hop as small polarons."}}, "run_times": {"this_property": ["r²SCAN+rVV10 single point with band energies, 5 runs (78 atoms, 64 k-points, spin-polarised): from 1.7 min (bands at 42 k-points) to 4.4 min (bands at 320 k-points) on 16 vCPUs (AMD EPYC), summing to 17 min.", "BoltzTraP2, band interpolation and Boltzmann transport (78 atoms, 16 bands, 424 irreducible k-points): 6 s on 4 vCPUs (Intel Xeon).", "Together these used 4.6 vCPU-hours."]}}